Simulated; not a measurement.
{"formula": "Nb2WRh9", "space_group": "P4/mmm", "property": "Bader charges", "method": {"name": "r²SCAN, with Bader's analysis of the density", "program": "our DFT code", "known_error": "In our tests on over 100 crystals, our DFT code's and VASP's mean charges of an element differed by 0.01 e in the median, and by about 0.3 e at most, in perchlorates, where our DFT code's match a calculation with all the electrons."}, "notes": ["Sites are numbered by element in the order of the structure's list, and are given only where an element's atoms differ by 0.05 e or more.", "A Bader charge is not an oxidation state: in a salt it's usually smaller, and in an alloy it also counts how the atoms share the space.", "Our own script averages the atoms' charges, and gives any maximum of the density on a bond between two like atoms of a non-metal or metalloid to those atoms.", "Electrons between the atoms, as in an electride, count as an atom's unless the density has a maximum there.", "The values leave out spin–orbit coupling."], "values": {"mean_charges_e": {"Nb": 1.5, "W": 1.13, "Rh": -0.46}, "charges_of_unlike_sites_e": {"Rh1": -0.35, "Rh2": -0.51, "Rh3": -0.52, "Rh4": -0.43}, "mean_basin_volumes_Å3": {"Nb": 12.0, "W": 13.1, "Rh": 15.0}}, "structure": {"cell": {"a": 3.855, "c": 11.572}, "sites": [["Nb", "2g", 0, 0, 0.3345], ["W", "1a", 0, 0, 0], ["Rh", "1c", 0.5, 0.5, 0], ["Rh", "2e", 0, 0.5, 0.5], ["Rh", "2h", 0.5, 0.5, 0.3315], ["Rh", "4i", 0, 0.5, 0.1622]], "relaxed_in": "r²SCAN", "starting_structure": "a calculated one from the Alexandria database"}, "ground_state": {"method": "r²SCAN", "program": "our DFT code", "energy_above_hull_meV_per_atom": 13, "magnetic_order": "none"}, "run_times": {"this_property": ["Our DFT code, r²SCAN single point with Bader charges (12 atoms, 486 k-points): 51 s on 4 vCPUs (Intel Xeon)."]}}